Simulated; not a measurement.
{"reaction": "[Cd(H₂O)₇]²⁺ + C₄H₄O₆²⁻ ⇌ [Cd(C₄H₄O₆)(H₂O)₅] + 2 H₂O", "what": "Binding of C₄H₄O₆²⁻, to give Cd(II) with 1 × L-tartrate, at a net charge of 0", "ligand": {"name": "L-tartrate", "as_a_neutral_molecule": "C₄H₆O₆", "SMILES_without_its_movable_protons,_and_with_its_donors_numbered": "[O-:2]C(=[O:3])[C@H]([O-:1])[C@@H]([O-:6])C([O-:4])=[O:5]"}, "about": "An equilibrium in water at 25 °C and infinite dilution, of the sort that decides what wet etches, cleans and polishes dissolve and keep in solution. A complex here has one central atom, and is given in its lowest form found, with whatever number of bound waters that has. Ions and ligands are crossed to fill series, so many of these species would really precipitate, polymerise or react further, or form too slowly to be seen, and none of that is considered.", "series": ["Binding of C₄H₄O₆²⁻, to give M(II) with 1 × L-tartrate, at a net charge of 0", "Binding of L, with a charge of −2, to give Cd(II) with 1 × L, at a net charge of 0", "Binding of C₄H₄O₆²⁻, to give Cd(II) with n × L-tartrate, at a net charge of +2 − 2n"], "method": {"solvent": "There are two models of the water, both inside a continuum. The fuller one gives each solute 12 explicit outer waters, beyond any that are bound to its centre. The other has no outer waters. The continuum has no hydrogen bonds, and hydrates small or highly charged ions too weakly, so without outer waters a reaction that neutralises charge is often too favourable by many powers of ten.", "structures": "The learned potential OrbMol-v2, with a cheap continuum and corrections from DFT, searched the number of bound waters, the donors, the protons' places, the shape and the conformation. The lowest forms were then relaxed in B3LYP-D4 by PySCF, in C-PCM water with SMD's radii, with def2-SVP on H to F, def2-TZVP on heavier atoms (less the main groups' f functions), and diffuse functions on N, chalcogens and halogens. They were ranked by their free energy in ωB97M-V, the main method, less 8 kJ/mol for each bound water, which is our estimate of its gain from outer waters. The lowest was given outer waters, as were any close second and any likely form with one or two more bound waters, which may last only among outer ones. The lowest of those was then taken, by that method and the potential's vibrations, or by DFT's own where those were in doubt. It's used in every method. The model with no outer waters uses the form from which that cluster was begun, which needn't be its own lowest. Except under its clusters, a species is described below as it is with no outer waters.", "outer_waters": "The learned potential searched about 250 arrangements of the outer waters on that form, and B3LYP-D4 relaxed the whole of the likeliest cluster in which the solute keeps its protons and ligands. Its vibrations are from one-sided differences of DFT's forces, less the potential's estimate of their anharmonic error. A solute X has the chemical potential of X(H₂O)₁₂, less that of (H₂O)₁₂ at a twelfth of the liquid's concentration. One minimum so stands for the liquid's many arrangements. Bound waters may come off as it relaxes, which leaves more than 12 outer ones, and those further ones are subtracted at water's own chemical potential. The solute's conformation isn't searched again among the waters, so it may keep an inner hydrogen bond that they would really open. A free ligand, or an ion with only water's ligands, usually has the mean of two or three independent searches. Any CCSD(T) value with outer waters is ωB97M-V's, plus what CCSD(T) changes in the reaction without them, in which each proton is for this counted as H₃O⁺ less H₂O. There is none if a species has another form among the waters.", "free_energies": "All methods share the terms for nuclear motion: a rigid rotor with B3LYP-D4's unscaled harmonic vibrations, from differences of its forces, with Grimme's free-rotor entropy for modes under about 100 cm⁻¹. Small imaginary wavenumbers, which waters' nearly free turns often give, count as real. The terms include the spin's multiplicity and the symmetry number, which for a complex and its clusters is that of its donors on the nearest ideal polyhedron, halved if it's chiral and its ligand isn't. A linear complex has the whole molecule's, if that is larger. Other forms, conformers and orbital degeneracy aren't counted. Solutes are at 1 mol/L, and water is the pure liquid.", "further_searches": "DFT also relaxed a form of [Cd(C₄H₄O₆)(H₂O)₅] that was taken from a like ion or from a second search, and compared it with outer waters.", "energies": "Final energies are single points by PySCF, in the def2-TZVPD basis with density fitting, in SMD's continuum of water at 25 °C, with SMD18's radii for Br and I and at least 2 Å for each metal. Elements past Kr have def2's scalar-relativistic core potentials, and there is no other relativity, no spin–orbit coupling and no counterpoise correction. The second continuum is C-PCM, with 1.2 times the van der Waals radii (1.32 Å for H, and at least 2.4 Å for metals) and no surface tensions. The values in a vacuum are on the same structures. There most ions with two or more negative charges don't bind their last electrons, which only the basis holds in.", "water": "With outer waters, a water molecule's chemical potential is the step from (H₂O)₁₂ to (H₂O)₁₃, by the means of about 16 searches of each. Without them, it's that of one molecule in the continuum, at 55.34 mol/L.", "properties": "Charges, spins and Wiberg's bond orders are of ωB97M-V's orbitals in SMD, in intrinsic atomic orbitals that are built on the free atoms' Hartree–Fock orbitals. The frontier levels are that calculation's too, where the lowest empty one is often a diffuse state, and the dipole is about the centre of mass.", "tests": "Of 464 species that were searched again with twice the starts, 13 came out over 14 kJ/mol lower with outer waters, which is 2.5 powers of ten in a constant, and 13 as much higher. The largest fall was 25 kJ/mol. Of 925 searches of outer waters on ions that had several, 1 ended over 25 kJ/mol above their middle one, or the lower of two. Such a stray is left out, but wouldn't be noticed in a complex with a ligand, which nearly always has only one. In 189 reactions with no outer waters, ωB97M-V/def2-QZVPPD was 2.9 kJ/mol from the main method on average (4.2% of their free energies' mean size). In 189 reactions with no outer waters, ωB97M-V by Psi4 was 0.9 kJ/mol from the main method on average (1.3% of their free energies' mean size).", "runs": "The runs below include those on rival forms, whose warnings needn't apply to the forms that are used."}, "results": [{"model": "with 12 outer waters", "equation": "[Cd(H₂O)₇]²⁺ + C₄H₄O₆²⁻ ⇌ [Cd(C₄H₄O₆)(H₂O)₅] + 2 H₂O", "known_error": "Against 553 binding constants that were measured, or follow from measured constants, ωB97M-V's values with 12 outer waters were 2.5 powers of ten off on average (50% of their mean size), with a mean error of +1.8. The other methods' average misses were: PBE0-D3(BJ) 3.3, r²SCAN-D4 2.9, CCSD(T) 2.5 (on 131). Between like-charged cases that differ only in the ion or the ligand, the 2741 changes were off by 67% of their measured mean size, and 92% of the 1754 of a power of ten or more had the right sign. Within one oxidation state, the 2708 changes were off by 67% of their measured mean size, and 92% of the 1736 of a power of ten or more had the right sign. The check of ωB97M-V, whose marks were 2 powers of ten, 50% and 85%, was missed. For the 80 with a ligand that we class, like this one, as binding by three or more donors, the mean error was +6.2, with a standard deviation of 4.0. For the 77 with this case's charges, the mean error was +2.1, with a standard deviation of 2.1. For the 25 with this ion, the mean error was +1.1, with a standard deviation of 2.6. For the 13 with this ligand, the mean error was +1.7, with a standard deviation of 2.1.", "scatter": "Independent searches of one solute's outer waters scatter by about 6 kJ/mol, which here is a standard deviation of about 1.4 in the value.", "log₁₀ K of binding": {"ωB97M-V": 3.5, "PBE0-D3(BJ)": 4.9, "r²SCAN-D4": 4.8}, "agreement": "The 3 methods agree in sign, and span 1.4, or 40% of ωB97M-V's value. They share the structures and the model of the water, whose errors aren't in that spread."}, {"model": "with no outer waters", "equation": "[Cd(H₂O)₇]²⁺ + C₄H₄O₆²⁻ ⇌ [Cd(C₄H₄O₆)(H₂O)₅] + 2 H₂O", "known_error": "Against 553 binding constants that were measured, or follow from measured constants, ωB97M-V's values with no outer waters were 9.3 powers of ten off on average (185% of their mean size), with a mean error of +9.3. The other methods' average misses were: PBE0-D3(BJ) 10.0, r²SCAN-D4 10.1, LC-ωPBE-D3(BJ) 10.4, CCSD(T) 9.1 (on 188). Between like-charged cases that differ only in the ion or the ligand, the 2741 changes were off by 121% of their measured mean size, and 93% of the 1754 of a power of ten or more had the right sign. Within one oxidation state, the 2708 changes were off by 120% of their measured mean size, and 93% of the 1736 of a power of ten or more had the right sign. The check of ωB97M-V, whose marks were 2 powers of ten, 50% and 85%, was missed. For the 80 with a ligand that we class, like this one, as binding by three or more donors, the mean error was +16.8, with a standard deviation of 9.9. For the 77 with this case's charges, the mean error was +10.2, with a standard deviation of 3.4. For the 25 with this ion, the mean error was +6.9, with a standard deviation of 4.5. For the 13 with this ligand, the mean error was +6.7, with a standard deviation of 3.4.", "log₁₀ K of binding": {"ωB97M-V": 6.9, "PBE0-D3(BJ)": 7.1, "r²SCAN-D4": 7.2, "LC-ωPBE-D3(BJ)": 7.1}, "agreement": "The 4 methods agree in sign, and span 0.3, or 4% of ωB97M-V's value. They share the structures and the model of the water, whose errors aren't in that spread.", "in_another_continuum": {"ωB97M-V in C-PCM": 11.5}}], "free_energy's_parts_kJ_per_mol": {"ωB97M-V energy in a vacuum": -1362.9, "ωB97M-V SMD solvation": 1316.3, "B3LYP-D4 nuclear motion, with spin and symmetry": 7.0, "total with no outer waters": -39.6, "ωB97M-V change to the model with outer waters": 19.4, "total with 12 outer waters": -20.2}, "species": [{"species": "[Cd(H₂O)₇]²⁺", "spin": "singlet", "coordination_number": 7, "shape": "capped trigonal prismatic", "bonds_to_the_centre": [{"donor": "H₂O", "B3LYP-D4_lengths_Å": [2.363, 2.377, 2.39, 2.394, 2.402, 2.414, 2.434], "ωB97M-V_bond_orders": [0.1, 0.1, 0.09, 0.09, 0.09, 0.09, 0.08]}], "ωB97M-V_charges_e": {"Cd": 1.61, "H₂O, on average": 0.06}, "most_positive_proton": {"on": "O", "ωB97M-V_charge_e": 0.429, "B3LYP-D4_bond_length_Å": 0.971}, "ωB97M-V_levels_eV": {"highest filled": -11.826, "lowest empty": 0.205}, "ωB97M-V_dipole_D": 5.0, "ωB97M-V_SMD_solvation_energy_kJ_per_mol": -905.4, "B3LYP-D4_zero_point_energy_kJ_per_mol": 440.9, "B3LYP-D4_symmetric_stretch_of_the_bonds_to_the_centre_cm⁻¹": 290, "symmetry_number": 2, "searched": {"relaxations by the learned potential": 264, "constitutions ranked by DFT": 12, "forms that DFT began to relax": 7}, "other_forms": [{"form": "[Cd(H₂O)₆]²⁺", "spin": "singlet", "shape": "octahedral", "donors": {"H₂O": 6}, "free_energy_above_it_with_no_outer_waters_kJ_per_mol": {"ωB97M-V": -4.4, "PBE0-D3(BJ)": -9.8, "r²SCAN-D4": -1.4, "LC-ωPBE-D3(BJ)": -11.4}}, {"form": "[Cd(H₂O)₅]²⁺", "spin": "singlet", "shape": "trigonal bipyramidal", "donors": {"H₂O": 5}, "free_energy_above_it_with_no_outer_waters_kJ_per_mol": {"ωB97M-V": 10.3, "PBE0-D3(BJ)": 2.7, "r²SCAN-D4": 17.3, "LC-ωPBE-D3(BJ)": -0.6}}], "forms_compared_with_outer_waters": {"about": "Each is from its own search, and as DFT left it. Their free energies are by ωB97M-V and the learned potential's vibrations, and are unsure by about 10 kJ/mol. ", "forms": [{"form": "[Cd(H₂O)₇]²⁺", "spin": "singlet", "shape": "capped trigonal prismatic", "donors": {"H₂O": 7}, "free_energy_kJ_per_mol": 0}, {"form": "[Cd(H₂O)₆]²⁺", "spin": "singlet", "shape": "octahedral", "donors": {"H₂O": 6}, "free_energy_kJ_per_mol": 0}]}, "its_clusters_with_outer_waters": [{"hydrogen_bonds_given_to_the_outer_waters": 13, "hydrogen_bonds_taken_from_them": 3, "ωB97M-V_charge_on_them_e": 0.59, "B3LYP-D4_bonds_to_the_centre_Å": {"H₂O": [2.393, 2.398, 2.408, 2.408, 2.417, 2.456, 2.457]}, "ωB97M-V_chemical_potential_less_that_with_no_outer_waters_kJ_per_mol": -9.7}, {"hydrogen_bonds_given_to_the_outer_waters": 14, "hydrogen_bonds_taken_from_them": 4, "ωB97M-V_charge_on_them_e": 0.58, "B3LYP-D4_bonds_to_the_centre_Å": {"H₂O": [2.386, 2.4, 2.403, 2.42, 2.434, 2.437, 2.493]}, "ωB97M-V_chemical_potential_less_that_with_no_outer_waters_kJ_per_mol": -15.1}]}, {"species": "C₄H₄O₆²⁻", "spin": "singlet", "the_ligands'_movable_protons_are_on": {"alcohol O": 2}, "most_positive_proton": {"on": "O", "ωB97M-V_charge_e": 0.388, "B3LYP-D4_bond_length_Å": 0.979}, "ωB97M-V_most_negative_donor's_charge_e": -0.76, "ωB97M-V_levels_eV": {"highest filled": -9.441, "lowest empty": 1.04}, "ωB97M-V_dipole_D": 1.06, "ωB97M-V_SMD_solvation_energy_kJ_per_mol": -818.2, "B3LYP-D4_zero_point_energy_kJ_per_mol": 233.3, "symmetry_number": 2, "searched": {"relaxations by the learned potential": 220, "constitutions ranked by DFT": 2, "forms that DFT began to relax": 2}, "its_clusters_with_outer_waters": [{"hydrogen_bonds_given_to_the_outer_waters": 0, "hydrogen_bonds_taken_from_them": 10, "ωB97M-V_charge_on_them_e": -0.6, "ωB97M-V_chemical_potential_less_that_with_no_outer_waters_kJ_per_mol": -13.2}, {"hydrogen_bonds_given_to_the_outer_waters": 0, "hydrogen_bonds_taken_from_them": 9, "ωB97M-V_charge_on_them_e": -0.59, "ωB97M-V_chemical_potential_less_that_with_no_outer_waters_kJ_per_mol": -13.2}, {"hydrogen_bonds_given_to_the_outer_waters": 0, "hydrogen_bonds_taken_from_them": 9, "ωB97M-V_charge_on_them_e": -0.6, "ωB97M-V_chemical_potential_less_that_with_no_outer_waters_kJ_per_mol": -10.6}]}, {"species": "[Cd(C₄H₄O₆)(H₂O)₅]", "spin": "singlet", "coordination_number": 7, "shape": "capped trigonal prismatic", "opposite_each_other": ["H₂O and H₂O", "H₂O and H₂O"], "bonds_to_the_centre": [{"donor": "carboxyl O of C₄H₄O₆", "B3LYP-D4_lengths_Å": [2.354], "ωB97M-V_bond_orders": [0.11]}, {"donor": "alcohol OH of C₄H₄O₆", "B3LYP-D4_lengths_Å": [2.4], "ωB97M-V_bond_orders": [0.08]}, {"donor": "H₂O", "B3LYP-D4_lengths_Å": [2.361, 2.375, 2.402, 2.402, 2.423], "ωB97M-V_bond_orders": [0.1, 0.1, 0.09, 0.09, 0.08]}], "ωB97M-V_charges_e": {"Cd": 1.59, "C₄H₄O₆": -1.75, "H₂O, on average": 0.03}, "the_ligands'_movable_protons_are_on": {"alcohol O, bound to the centre": 1, "alcohol O": 1}, "most_positive_proton": {"on": "O", "ωB97M-V_charge_e": 0.429, "B3LYP-D4_bond_length_Å": 0.971}, "ωB97M-V_levels_eV": {"highest filled": -9.775, "lowest empty": 0.422}, "ωB97M-V_dipole_D": 26.69, "ωB97M-V_SMD_solvation_energy_kJ_per_mol": -345.7, "B3LYP-D4_zero_point_energy_kJ_per_mol": 557.9, "symmetry_number": 1, "searched": {"relaxations by the learned potential": 792, "constitutions ranked by DFT": 90, "forms that DFT began to relax": 17}, "other_forms": [{"form": "[Cd(C₄H₄O₆)(H₂O)₃]", "spin": "singlet", "shape": "octahedral", "donors": {"carboxyl O of C₄H₄O₆": 2, "alcohol OH of C₄H₄O₆": 1, "H₂O": 3}, "the_ligands'_movable_protons_are_on": {"alcohol O, bound to the centre": 1, "alcohol O": 1}, "free_energy_above_it_with_no_outer_waters_kJ_per_mol": {"ωB97M-V": -14.8, "PBE0-D3(BJ)": -18.3, "r²SCAN-D4": -8.0, "LC-ωPBE-D3(BJ)": -24.0}}, {"form": "[Cd(C₄H₄O₆)(H₂O)₄]", "spin": "singlet", "shape": "capped octahedral", "donors": {"carboxyl O of C₄H₄O₆": 1, "alcohol OH of C₄H₄O₆": 2, "H₂O": 4}, "the_ligands'_movable_protons_are_on": {"alcohol O, bound to the centre": 2}, "free_energy_above_it_with_no_outer_waters_kJ_per_mol": {"ωB97M-V": -6.0, "PBE0-D3(BJ)": -6.0, "r²SCAN-D4": -2.8, "LC-ωPBE-D3(BJ)": -9.5}}, {"form": "[Cd(C₄H₄O₆)(H₂O)₄]", "spin": "singlet", "shape": "octahedral", "donors": {"carboxyl O of C₄H₄O₆": 2, "H₂O": 4}, "the_ligands'_movable_protons_are_on": {"alcohol O": 2}, "free_energy_above_it_with_no_outer_waters_kJ_per_mol": {"ωB97M-V": -11.5, "PBE0-D3(BJ)": -15.1, "r²SCAN-D4": -11.1, "LC-ωPBE-D3(BJ)": -13.7}}], "B3LYP-D4_harmonic_wavenumbers_cm⁻¹": "25 41 45 64 69 71 77 79 91 95 99 101 111 121 125 136 145 162 166 183 195 213 222 248 262 267 279 311 330 334 376 387 390 392 397 461 476 479 484 489 505 533 567 615 645 707 747 771 800 856 878 910 982 1073 1118 1177 1216 1294 1328 1364 1366 1407 1442 1562 1576 1577 1598 1608 1621 1630 3079 3094 3436 3471 3577 3753 3755 3757 3772 3800 3807 3830 3834 3834", "B3LYP-D4_atoms_Å": "Cd 0.000 0.000 0.000; O 1.526 -1.777 0.226; C 1.129 -2.975 0.092; O 1.748 -3.991 0.469; C -0.243 -3.191 -0.574; O -0.602 -1.975 -1.224; C -1.282 -3.650 0.472; O -1.226 -2.883 1.669; C -2.706 -3.559 -0.130; O -3.442 -2.648 0.353; O -3.003 -4.350 -1.049; H -0.140 -3.993 -1.321; H -1.067 -4.705 0.706; O 2.159 1.053 0.011; O -2.399 -0.044 0.116; O -0.056 -0.467 2.328; O -0.084 0.883 -2.188; O -0.491 2.285 0.640; H -1.396 -2.082 -1.770; H -2.114 -2.475 1.737; H 2.211 1.797 0.633; H 2.796 0.400 0.344; H -2.766 -0.954 0.217; H -2.723 0.448 0.886; H -0.777 0.008 2.771; H -0.372 -1.397 2.245; H -0.007 1.851 -2.181; H -0.937 0.702 -2.615; H -1.430 2.486 0.500; H -0.352 2.416 1.592", "forms_compared_with_outer_waters": {"about": "Each is from its own search, and as DFT left it. Their free energies are by ωB97M-V and the learned potential's vibrations, and are unsure by about 10 kJ/mol. ", "forms": [{"form": "[Cd(C₄H₄O₆)(H₂O)₅]", "spin": "singlet", "shape": "capped trigonal prismatic", "donors": {"carboxyl O of C₄H₄O₆": 1, "alcohol OH of C₄H₄O₆": 1, "H₂O": 5}, "the_ligands'_movable_protons_are_on": {"alcohol O, bound to the centre": 1, "alcohol O": 1}, "free_energy_kJ_per_mol": 0}, {"form": "[Cd(C₄H₄O₆)(H₂O)₃]", "spin": "singlet", "shape": "octahedral", "donors": {"carboxyl O of C₄H₄O₆": 2, "alcohol OH of C₄H₄O₆": 1, "H₂O": 3}, "the_ligands'_movable_protons_are_on": {"alcohol O, bound to the centre": 1, "alcohol O": 1}, "free_energy_kJ_per_mol": 8}, {"form": "[Cd(C₄H₄O₆)(H₂O)₄]", "spin": "singlet", "shape": "octahedral", "donors": {"carboxyl O of C₄H₄O₆": 2, "H₂O": 4}, "the_ligands'_movable_protons_are_on": {"alcohol O": 2}, "free_energy_kJ_per_mol": 17}]}, "its_clusters_with_outer_waters": [{"hydrogen_bonds_given_to_the_outer_waters": 9, "hydrogen_bonds_taken_from_them": 6, "ωB97M-V_charge_on_them_e": 0.11, "B3LYP-D4_bonds_to_the_centre_Å": {"alcohol OH of C₄H₄O₆": [2.383], "carboxyl O of C₄H₄O₆": [2.399], "H₂O": [2.341, 2.378, 2.392, 2.441, 2.462]}, "ωB97M-V_chemical_potential_less_that_with_no_outer_waters_kJ_per_mol": -23.4}], "the_first_cluster's_B3LYP-D4_atoms_Å": "Cd 0.000 0.000 0.000; O 1.425 -1.860 0.513; C 0.949 -3.029 0.682; O 1.570 -3.998 1.158; C -0.524 -3.233 0.283; O -0.941 -2.132 -0.497; C -1.374 -3.424 1.565; O -1.078 -2.443 2.555; C -2.874 -3.346 1.222; O -3.450 -2.281 1.600; O -3.398 -4.288 0.591; H -0.593 -4.163 -0.303; H -1.153 -4.425 1.967; O 2.155 0.882 -0.550; O -2.440 0.043 0.320; O 0.080 0.061 2.376; O -0.385 0.684 -2.205; O -0.393 2.340 0.572; H -1.686 -2.350 -1.125; H -1.919 -1.952 2.664; H 2.224 1.751 -0.106; H 2.851 0.339 -0.116; H -2.709 -0.811 0.719; H -2.948 0.711 0.823; H -0.657 0.641 2.674; H -0.194 -0.864 2.563; H -0.272 1.665 -2.205; H -1.343 0.550 -2.398; H -0.657 2.861 -0.215; H -1.074 2.415 1.275; O -1.916 1.973 2.850; H -2.854 1.852 2.576; H -1.930 2.582 3.604; O -3.875 3.125 -0.709; H -3.927 4.089 -0.618; H -2.938 2.949 -0.894; O -5.286 -3.191 -1.056; H -5.553 -2.366 -0.612; H -4.733 -3.656 -0.381; O 3.764 -0.761 1.009; H 4.562 -1.267 0.797; H 2.989 -1.373 0.881; O -2.866 -2.515 -2.308; H -2.997 -1.562 -2.504; H -3.729 -2.787 -1.917; O 2.117 3.188 1.211; H 1.158 2.980 1.106; H 2.437 2.509 1.853; O 2.258 4.375 -1.311; H 2.385 3.976 -0.422; H 2.945 3.974 -1.865; O -5.600 -0.804 0.849; H -6.391 -1.033 1.360; H -4.895 -1.419 1.171; O -4.367 1.643 1.592; H -4.340 2.213 0.789; H -4.911 0.856 1.360; O 2.675 1.030 2.885; H 1.763 0.675 2.806; H 3.203 0.425 2.323; O -0.239 3.430 -1.924; H 0.663 3.816 -1.783; H -0.701 4.030 -2.528; O -3.074 0.233 -2.296; H -3.743 0.898 -2.515; H -3.003 0.216 -1.307"}], "run_times": ["a search by a learned potential (OrbMol-v2, with a cheap continuum), with single points by B3LYP-D4 in C-PCM water in PySCF, 2 runs (3 to 25 atoms): 18 to 315 s each on 8 vCPUs (AMD EPYC).", "relaxation of the likeliest forms by B3LYP-D4 in C-PCM water, in PySCF, 5 runs (14 to 25 atoms): 79 to 539 s each on 8 vCPUs (AMD EPYC, Intel Xeon).", "a search by a learned potential (OrbMol-v2, with a cheap continuum), with single points and forces by B3LYP-D4 in C-PCM water in PySCF (25 atoms): 228 s on 8 vCPUs (Intel Xeon).", "relaxation of the likeliest forms by B3LYP-D4 in C-PCM water, in PySCF (3 atoms): 17 s on 4 vCPUs (AMD EPYC).", "vibrations by B3LYP-D4 in C-PCM water, in PySCF (3 atoms): 5 s on 4 vCPUs (AMD EPYC).", "def2-TZVPD single points in PySCF, in four functionals in SMD water, and in ωB97M-V also in C-PCM and a vacuum, 9 runs (3 to 22 atoms): 11 to 1,134 s each on 4 vCPUs (AMD EPYC, Intel Xeon).", "vibrations by B3LYP-D4 in C-PCM water, in PySCF, 9 runs (14 to 30 atoms): 124 to 2,285 s each on 16 vCPUs (AMD EPYC, Intel Xeon).", "a search of outer waters by a learned potential (OrbMol-v2, with a cheap continuum), 10 runs (50 to 66 atoms): 699 to 1,708 s each on 32 vCPUs (AMD EPYC, Intel Xeon).", "relaxation with outer waters by B3LYP-D4 in C-PCM water, in PySCF, 7 runs (50 to 58 atoms): 500 to 1,165 s each on 16 vCPUs (AMD EPYC, Intel Xeon).", "def2-TZVPD single points in PySCF, in three functionals in SMD water, 5 runs (58 to 66 atoms): 701 to 1,901 s each on 32 vCPUs (AMD EPYC).", "def2-TZVPD single points in PySCF, in three functionals in SMD water, 5 runs (50 to 55 atoms): 931 to 1,261 s each on 16 vCPUs (AMD EPYC, Intel Xeon).", "vibrations with outer waters by B3LYP-D4 in C-PCM water, in PySCF, 14 runs (50 to 66 atoms): 1,319 to 3,943 s each on 32 vCPUs (AMD EPYC, Intel Xeon).", "a search by a learned potential (OrbMol-v2, with a cheap continuum), with single points by B3LYP-D4 in C-PCM water in PySCF, 2 runs (14 to 30 atoms): 129 to 1,185 s each on 16 vCPUs (AMD EPYC).", "relaxation of the likeliest forms by B3LYP-D4 in C-PCM water, in PySCF, 3 runs (27 to 33 atoms): 95 to 1,662 s each on 16 vCPUs (AMD EPYC, Intel Xeon).", "a search by a learned potential (OrbMol-v2, with a cheap continuum), with single points and forces by B3LYP-D4 in C-PCM water in PySCF, 2 runs (30 to 33 atoms): 603 to 1,476 s each on 16 vCPUs (AMD EPYC).", "def2-TZVPD single points in PySCF, in four functionals in SMD water, and in ωB97M-V also in C-PCM and a vacuum, 9 runs (24 to 30 atoms): 516 to 1,242 s each on 8 vCPUs (AMD EPYC, Intel Xeon).", "relaxation with outer waters by B3LYP-D4 in C-PCM water, in PySCF, 3 runs (60 to 66 atoms): 861 to 1,773 s each on 32 vCPUs (AMD EPYC, Intel Xeon)."]}